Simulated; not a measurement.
{"title": "The resistivity that dilute S adds to CoSi", "method": "Plane-wave PAW DFT in our DFT code, at 570 eV with a Fermi–Dirac smearing of 0.1 eV. In a small cell of 64 sites, r²SCAN relaxed each defect from one or more shaken starts with no symmetry, and the lowest end was searched for lower electronic and magnetic states in each functional but LAK, which is run without spin, and only where r²SCAN finds no moment. A moment that gains under 0.01 eV is dropped. That form, and up to two within 0.2 eV of it, were then relaxed with their symmetry held in a large cell of 216 sites at the crystal's own lattice, which chose between them. The resistivity is that of a lone defect in the infinite metal, to all orders in the large cell's self-consistent potential (on 5×5×5 k-points), and is averaged over its equivalent sites and orientations. One at.% is one defect for each 100 of the crystal's atoms. The final runs, which give the resistivities, moments and energies (but for those of the next lowest ends), have a smearing of 0.03 eV instead, unless a doubt says otherwise. They start from the structures and moments that were found with 0.1 eV, and have no spin where there were no moments. Between the sites, a separate search in that small cell began from the host's own relaxed interstitials, with the guest in the place of a neighbouring host atom. Up to five of its lowest new ends were further starts, and were ranked in the large cell too. One is taken if it's lower by about 0.02 eV or more. PBEsol, RPBE and LAK take the same structure, scaled to their own volume of the crystal. It's the cold, dilute limit, with no phonons, clusters or Kondo effect, and with no spin–orbit coupling unless that is named.", "our tests": "In our r²SCAN tests on about ten symmetric defects in six good metals, a denser mesh or a smearing of 0.04 eV changed the resistivity by at most 2%, and a cell of half the size by at most 4% (or 5% for one very weak scatterer). On 28 impurities' places, about twice as many fresh starts of the same kinds found nothing lower by more than about 0.01 eV, but other kinds of start often did. The functionals' spread is no bound on the error. In the cases that have a smearing of 0.03 eV and a denser mesh, one or three fewer divisions changed about 1,000 resistivities with no moment by a median 0.1%, and none by over 10%. Of those with a moment, they changed 2 of 164 in compounds by over 10%, and 8 of 57 in elements. In nonmagnetic hosts they changed the cells' moments by a median 6%, and about one in six by over 20%. The lab check had a smearing of 0.1 eV. Every guest between the sites also had a separate search, which began with it in a host atom's place. That found a lower form for about one in twelve, all in compounds, and their records give that form or tell of it. About half of all the guests between the sites also had a wider search in VASP, which led to a form lower than ours for about 4% of them, so some of the rest probably have one too. Where H, B, C, N, O, F, P, S, Cl or Ar stands for a host atom, it was also searched from farther off that site. That found a lower form or pair at about one site in five, as their records say. Other guests had that search only in a few roomy hosts. About 600 of the searched sites also had a wider search in VASP, which led to a still lower form or pair at about 4% of them, so some of the rest probably have one too.", "lab check": "This method passed its lab check on elemental metals. The main method differed from the measured residual resistivities of 67 solutes and vacancies, in 12 elemental metals, by 30% on average, where our limit for passing is 35%. The 6 vacancies were off by a factor of 1.6 on average (5 too high), and the 12 solutes in cobalt by a factor of 1.6 on average (11 too low). The worst was a magnetic solute, too low by a factor of 4.9 in r²SCAN, but within a quarter in three other functionals. The main method differed from 6 less certain values, among them Ru's only two, by a factor of 2.3 on average. We found no measurement for Rh, Ir or a compound.", "host": {"formula": "CoSi", "structure": "B20", "space group": "P2_13 (198)", "a, b and c in r²SCAN, Å": [4.383, 4.383, 4.383]}, "defects": [{"defect": "S between the sites", "the added resistivity in the dilute limit, in µΩ·cm per at.%, as a mean over directions": {"r²SCAN": 2200.0, "PBEsol": 1770.0, "RPBE": 1720.0, "LAK": 2770.0}, "the methods' range, as % of their mean": 50, "that resistivity from the small cell, in r²SCAN": {"relaxed": 2950.0}, "the relaxed defect, in r²SCAN": {"nearest atoms' distances from it, Å (and those of their sites in the perfect crystal)": ["1 Co at 1.94 (1.46)", "1 Co at 2.01 (1.74)", "1 Si at 2.02 (1.22)", "1 Si at 2.07 (1.73)", "1 Co at 2.31 (2.31)"], "largest move of a host atom, Å": 0.82, "swelling of the crystal at a fixed number of sites, Å³, from the stress": 23.2, "Bader charge, e": -1.4, "host atoms' median Bader charges, e": {"Co": -0.53, "Si": 0.53}}, "search": {"starts": 5, "of which ended in this form": 3, "next lowest ends, in r²SCAN": [{"eV higher, in the large cell": 0.2, "nearest atoms": {"Co": 3, "Si": 1}, "shortest distance, Å": 1.98}, {"eV higher, in the small cell": 0.31, "nearest atoms": {"Co": 3, "Si": 2}, "shortest distance, Å": 1.92}]}, "doubts": ["Some of these results are doubtful; see the notes after them."], "notes_on_the_results": {"doubts": ["Defects add very much in this crystal, as they do in semimetals. The value is only the slope at vanishing concentration, with the pure, cold crystal's Fermi level. A whole at.% would shift and blur the bands, and may add far less, as it may at room temperature.", "The small cell's value is 34% higher, so the large one's may not have converged.", "A host atom has moved 0.82 Å from its site, so the name says only how the defect began, and the method is less reliable for it.", "Its r²SCAN energy of formation is about 0.4 eV lower than in the small cell, and so may not have converged.", "In r²SCAN, PBEsol, RPBE and LAK the program warns that the defect's disturbance fills the supercell."]}}, {"defect": "S bound to a vacancy on the Co site", "the added resistivity in the dilute limit, in µΩ·cm per at.%, as a mean over directions": {"r²SCAN": 1390.0, "PBEsol": 1270.0, "RPBE": 1230.0, "LAK": 1540.0}, "the methods' range, as % of their mean": 23, "that resistivity from the small cell, in r²SCAN": {"relaxed": 2130.0, "with the host's atoms left on their sites": 2170.0}, "the relaxed defect, in r²SCAN": {"nearest atoms' distances from it, Å (and those of their sites in the perfect crystal)": ["1 Co at 2.15 (2.13)", "1 Co at 2.23 (2.28)", "1 Si at 2.24 (1.95)", "1 Si at 2.26 (2.06)", "1 Si at 2.38 (2.22)", "1 Si at 2.55 (2.38)", "1 Si at 2.57 (2.55)"], "largest move of a host atom, Å": 0.29, "distance from the site's middle, Å": 0.69, "swelling of the crystal at a fixed number of sites, Å³, from the stress": 9.7, "Bader charge, e": -1.31, "host atoms' median Bader charges, e": {"Co": -0.53, "Si": 0.52}}, "search": {"starts": 2, "of which ended in this form": 1, "next lowest ends, in r²SCAN": [{"eV higher, in the large cell": 0.06, "nearest atoms": {"Si": 7, "Co": 3}, "shortest distance, Å": 2.3}]}, "doubts": ["Some of these results are doubtful; see the notes after them."], "notes_on_the_results": {"doubts": ["Defects add very much in this crystal, as they do in semimetals. The value is only the slope at vanishing concentration, with the pure, cold crystal's Fermi level. A whole at.% would shift and blur the bands, and may add far less, as it may at room temperature.", "The small cell's value is 53% higher, so the large one's may not have converged.", "Its r²SCAN energy of formation is about 0.3 eV lower than in the small cell, and so may not have converged.", "In r²SCAN, PBEsol, RPBE and LAK the program warns that the defect's disturbance fills the supercell."]}}, {"defect": "S on the Si site", "the added resistivity in the dilute limit, in µΩ·cm per at.%, as a mean over directions": {"r²SCAN": 249.0, "PBEsol": 221.0, "RPBE": 218.0, "LAK": 282.0}, "the methods' range, as % of their mean": 26, "that resistivity from the small cell, in r²SCAN": {"relaxed": 396.0, "with the host's atoms left on their sites": 440.0}, "the relaxed defect, in r²SCAN": {"nearest atoms' distances from it, Å (and those of their sites in the perfect crystal)": ["3 Co at 2.23 (2.28)", "1 Co at 2.26 (2.34)", "3 Co at 2.39 (2.42)", "3 Si at 2.77 (2.70)"], "largest move of a host atom, Å": 0.08, "swelling of the crystal at a fixed number of sites, Å³, from the stress": 0.9, "Bader charge, e": -0.69, "host atoms' median Bader charges, e": {"Co": -0.52, "Si": 0.52}}, "search": {"starts": 2, "of which ended in this form": 2}, "doubts": ["Some of these results are doubtful; see the notes after them."], "notes_on_the_results": {"doubts": ["Defects add very much in this crystal, as they do in semimetals. The value is only the slope at vanishing concentration, with the pure, cold crystal's Fermi level. A whole at.% would shift and blur the bands, and may add far less, as it may at room temperature.", "The small cell's value is 59% higher, so the large one's may not have converged.", "In r²SCAN, PBEsol, RPBE and LAK the program warns that the defect's disturbance fills the supercell."]}}], "where it sits": {"about": "Each place's energy over the lowest one's, in eV, with any host atom that it replaces returned to the crystal. Vibrations are left out, and this doesn't say how much dissolves. The energies depend on the host's chemical potentials, and are given at the two outer bounds, where one of its own point defects costs nothing. A compound that forms a second phase first can stop an eV or more short of either. A functional is left out if those defects lack it, or if in it they would form by themselves. A place that is lowest at both bounds is lowest at any composition, and otherwise these don't settle it.", "at the bound that is rich in Co": {"between the sites": {"r²SCAN": 6.02, "PBEsol": 6.22, "RPBE": 5.44}, "bound to a vacancy on the Co site": {"r²SCAN": 4.54, "PBEsol": 4.93, "RPBE": 4.24}, "on the Si site": {"r²SCAN": 0.0, "PBEsol": 0.0, "RPBE": 0.0}}, "at the bound that is rich in Si": {"between the sites": {"r²SCAN": 4.4, "PBEsol": 4.22, "RPBE": 3.75}, "bound to a vacancy on the Co site": {"r²SCAN": 1.29, "PBEsol": 0.92, "RPBE": 0.86}, "on the Si site": {"r²SCAN": 0.0, "PBEsol": 0.0, "RPBE": 0.0}}, "halfway between those": {"between the sites": {"r²SCAN": 5.21, "PBEsol": 5.22, "RPBE": 4.6}, "bound to a vacancy on the Co site": {"r²SCAN": 2.91, "PBEsol": 2.93, "RPBE": 2.55}, "on the Si site": {"r²SCAN": 0.0, "PBEsol": 0.0, "RPBE": 0.0}}}, "series": ["The resistivity of S between the sites in conductors for wiring (those whose own defects typically add over 60 µΩ·cm per at.%)", "The resistivity of foreign atoms between the sites of CoSi", "The resistivity of S in place of an atom in conductors for wiring (those whose own defects typically add over 60 µΩ·cm per at.%)", "The resistivity of foreign atoms on the Co site of CoSi", "The resistivity of foreign atoms on the Si site of CoSi"], "structures, in r²SCAN": {"crystal": {"primitive vectors, Å": [[4.3829, 0.0, 0.0], [0.0, 4.3829, 0.0], [0.0, 0.0, 4.3829]], "atoms, Å": ["Co 0.6382 0.6382 0.6382", "Co 1.5533 3.7447 2.8296", "Co 3.7447 2.8296 1.5533", "Co 2.8296 1.5533 3.7447", "Si 3.6974 3.6974 3.6974", "Si 2.877 0.6855 1.5059", "Si 0.6855 1.5059 2.877", "Si 1.5059 2.877 0.6855"], "supercell, in primitive vectors": [[3, 0, 0], [0, 3, 0], [0, 0, 3]]}, "S between the sites": {"place in the crystal, Å": [-0.045, 3.07, 2.869], "nearest atoms, from there": ["S 0 0 0", "Co -0.794 -0.262 -1.755", "Co 1.838 0.812 -0.061", "Si -1.22 0.892 1.346", "Si 0.845 -1.894 0.017", "Co -1.512 -1.529 0.832", "Si 1.602 -0.195 -2.227", "Si 1.589 -0.192 2.275", "Si -1.526 2 -1.434", "Si 0.754 2.85 0.043", "Co -2.891 0.662 -0.103", "Co 0.677 1.92 -2.238", "Co 0.689 1.991 2.223", "Si -1.498 -2.446 -1.438", "Co -0.619 -0.241 3.147", "Co 0.694 -2.414 -2.22", "Co 0.707 -2.472 2.184", "Co 2.903 -1.538 0.899", "Co -1.534 2.947 0.856", "Si -2.947 -0.323 2.272", "Si -2.967 -0.201 -2.295", "Si -0.652 0.697 -3.717", "Si 2.982 2.054 -1.406", "Si -0.642 -3.795 0.838", "Si 3.832 0.61 0.866", "Si -3.682 -1.587 -0.018", "Si 2.945 -2.399 -1.367"]}, "S bound to a vacancy on the Co site": {"place in the crystal, Å": [0.638, 0.638, 0.638], "nearest atoms, from there": ["S -0.115 -0.244 0.64", "Si 0.024 0.827 -2.139", "Si -1.296 -1.286 -1.395", "Si 0.912 -2.29 -0.02", "Si -2.331 0.148 0.885", "Si 0.9 2.341 0.021", "Si 2.409 0.041 0.911", "Co -1.248 -2.145 0.922", "Co 2.169 0.92 -1.246", "Si 0.007 1.021 2.48", "Co -2.195 0.903 -1.289", "Co 0.912 -1.3 -2.19", "Co 0.951 -1.299 2.177", "Co -1.292 2.238 0.909", "Si -1.31 3.039 -1.324", "Si 3.042 -1.316 -1.318", "Si -1.361 -1.338 3.132", "Co 0.898 3.105 2.201", "Co 3.108 -2.198 0.898", "Co 0.92 3.11 -2.199", "Co 3.112 2.205 0.906", "Co 2.208 0.907 3.114", "Co -2.215 0.928 3.117", "Si -3.519 -2.132 0.042", "Si -2.156 0.042 -3.541", "Si 0.044 -3.543 -2.165", "Si 2.239 0.044 -3.509"]}, "S on the Si site": {"place in the crystal, Å": [3.697, 3.697, 3.697], "nearest atoms, from there": ["S -0.028 -0.028 -0.028", "Co 1.279 1.279 1.279", "Co -2.1 0.043 -0.846", "Co 0.043 -0.846 -2.1", "Co -0.846 -2.1 0.043", "Co 0.035 -0.852 2.211", "Co -0.852 2.211 0.035", "Co 2.211 0.035 -0.852", "Si -0.846 1.405 2.243", "Si 2.243 -0.846 1.405", "Si 1.405 2.243 -0.846", "Si -2.251 -0.849 1.414", "Si -0.849 1.414 -2.251", "Si 1.414 -2.251 -0.849", "Co -3.053 1.317 1.325", "Co 1.325 -3.053 1.317", "Co 1.317 1.325 -3.053", "Si -0.82 -3.008 2.19", "Si -3.008 2.19 -0.82", "Si 2.19 -0.82 -3.008", "Si -0.816 -3.013 -2.196", "Si -3.013 -2.196 -0.816", "Si -2.196 -0.816 -3.013", "Co -2.152 0.043 3.527", "Co 0.043 3.527 -2.152", "Co 3.527 -2.152 0.043"]}}, "run_times": ["r²SCAN relaxation of the perfect crystal in our DFT code (8 atoms): 13 s on 8 vCPUs (AMD EPYC).", "r²SCAN relaxations from several starts, without symmetry, in our DFT code, 4 runs (64 to 65 atoms): 325 to 1,699 s each on 16 vCPUs (AMD EPYC, AMD EPYC 9755, Intel Xeon).", "r²SCAN relaxation in our DFT code, 5 runs (216 to 217 atoms): 545 to 2,738 s each on 16 vCPUs (Intel Xeon, Intel Xeon 6975P-C, Intel Xeon Platinum 8259CL, Intel Xeon Platinum 8488C).", "r²SCAN search for lower electronic states in our DFT code, 3 runs (64 to 65 atoms): 264 to 946 s each on 16 vCPUs (AMD EPYC, AMD EPYC 9R45, Intel Xeon).", "PBEsol stresses of the perfect crystal, for its volume, in our DFT code (8 atoms): 18 s on 8 vCPUs (AMD EPYC).", "PBEsol search for lower electronic states in our DFT code, in which at least one calculation stopped for want of memory: 265 s on 16 vCPUs (AMD EPYC).", "PBEsol search for lower electronic states in our DFT code (65 atoms): 28 s on one H100.", "RPBE stresses of the perfect crystal, for its volume, in our DFT code (8 atoms): 19 s on 8 vCPUs (AMD EPYC).", "RPBE search for lower electronic states in our DFT code, 3 runs (64 to 65 atoms): 139 to 599 s each on 16 vCPUs (AMD EPYC, Intel Xeon 6975P-C).", "r²SCAN residual resistivity in our DFT code, 11 runs (64 to 217 atoms): 16 to 80 s each on one H100.", "r²SCAN single point on the perfect supercell in our DFT code, 2 runs (64 to 216 atoms): 18 to 170 s each on 16 vCPUs (Intel Xeon).", "r²SCAN single point on the perfect supercell in our DFT code (216 atoms): 10 s on one H100.", "PBEsol residual resistivity in our DFT code, 6 runs (216 to 217 atoms): 47 to 94 s each on one H100.", "PBEsol single point on the perfect supercell in our DFT code (216 atoms): 205 s on 16 vCPUs (Intel Xeon).", "PBEsol single point on the perfect supercell in our DFT code (216 atoms): 46 s on one H100.", "RPBE residual resistivity in our DFT code, 6 runs (216 to 217 atoms): 44 to 87 s each on one H100.", "RPBE single point on the perfect supercell in our DFT code (216 atoms): 93 s on 16 vCPUs (Intel Xeon).", "RPBE single point on the perfect supercell in our DFT code (216 atoms): 13 s on one H100.", "LAK stresses of the perfect crystal, for its volume, in our DFT code (8 atoms): 24 s on 8 vCPUs (AMD EPYC).", "LAK residual resistivity in our DFT code, 6 runs (216 to 217 atoms): 39 to 108 s each on one H100.", "r²SCAN stresses of the perfect crystal, for its volume, in our DFT code (8 atoms): 35 s on 8 vCPUs (AMD EPYC).", "PBEsol search for lower electronic states in our DFT code, 2 runs (64 atoms): 448 to 548 s each on 16 vCPUs (AMD EPYC 9755, Intel Xeon)."]}